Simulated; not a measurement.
{"material": "amorphous SiO₂/largely crystalline HfO₂ with an oxide layer of 75% Th and 25% Ba", "family": "dipole layers between amorphous silica and largely crystalline hafnia", "design": {"dopant": "Th", "codopant": "Ba", "share": 25}, "added_cations_1e14_per_cm2": {"Ba": 1.81, "Th": 5.44}, "method": "Learned potentials made this structure. NEP89 quenched the two films, and PET-MAD relaxed them, and then, with every mass set to 25 u, melted the middle of the stack at 5000 K, held it at 3200 K for 4.5 ps, cooled it to 1400 K in 9 ps and then to 100 K, and relaxed it. r²SCAN at 500 eV (PAW, Γ point, dipole correction) then relaxed it for up to 12 steps, towards 0.12 eV/Å. Atoms tagged 0 stayed where the potentials put them, and those tagged 2 moved as one body. The undoped stacks' and crystalline oxides' values were calculated beforehand in the DFT code, with the same PAW files. A threshold shift is the vacuum step of a blank, which is the same stack with a layer of HfO₂, less this stack's.", "check_against_measurements": "This method missed its check: for six elements, differences between mean shifts were 0.32 V off, where 0.25 was allowed and predicting no change gives 0.44. That supports a large change's direction, and not its size. The other quantities are unchecked. No measured shift was compared for Ba. No measured shift was compared for Th.", "limits": "There is no silicon channel, gate metal or fixed charge, and the layer was put at the interface by hand. The potentials have no explicit long-range electrostatics. PET-MAD's energies favour large dipoles more than r²SCAN's do, so it probably exaggerates differences between layers. The slab's free faces can set its gap. The melt's height is fixed by an assumed volume for each oxide, which the added thickness mostly repeats.", "note": "This is one small glass. Its step scatters from glass to glass by 0.6 to 1.2 V, depending on the layer, so only the mean of many is a prediction. A state's shares are as the DFT code divides it among the atoms, and another division would give other shares.", "zero_of_the_shifts": "The blank only adds HfO₂ to HfO₂, which should shift nothing, yet its vacuum step lies 0.26 ± 0.05 V from that of the stack with no layer, for an unknown cause. So the zero of these shifts is unsure by about that much, and those from the blank were mostly more negative than the measured ones.", "threshold_shift_of_all_cells_V": {"mean": -0.793, "standard_error": 0.072, "cells": 128, "mean_from_the_stack_with_no_layer": -0.529}, "r2SCAN": {"vacuum_step_hafnia_less_silica_eV": -1.391, "slab_gap_eV": 3.944, "highest_filled_state_shares": {"O": 0.94, "Si": 0.05, "Hf": 0.0, "Th": 0.0, "Ba": 0.01}, "lowest_empty_state_shares": {"O": 0.39, "Si": 0.0, "Hf": 0.61, "Th": 0.0, "Ba": 0.0}, "threshold_shift_V": 0.415, "largest_force_left_eV_per_angstrom": 0.241, "dopants": {"Ba": {"effective_coordination_number": 6.2, "oxygen_bond_angstrom": 2.809, "share_of_its_oxygens_on_Si": 0.85, "share_of_its_oxygens_on_Hf": 0.15}, "Th": {"effective_coordination_number": 5.61, "oxygen_bond_angstrom": 2.328, "share_of_its_oxygens_on_Si": 0.35, "share_of_its_oxygens_on_Hf": 0.54}}, "Si_O_Si_bridges": 41, "oxygens_on_one_Si": 14, "O_O_bonds": 0}, "structure_from_the_learned_potentials": {"cell_angstrom": [10.5, 10.5, 30.0], "elements": "O O O O O O Si O Si Si Si O O O O O Si Si Si O O O O O O Si Si Si O O O Si O O O O Si O O O O Si O O O O Si Si O O Si Si O O Si O O O O O Si Si Si Si O O O Si O O O Si O O Hf O O Hf O Hf O O O Hf O Hf O O O O Hf O Hf Hf Hf Hf O O O O O O Hf O O O Hf O Hf O O O O Hf O O Hf Hf O O O Hf O O Hf O Hf O O O Hf Hf O O O Hf Hf O O O O Hf O O O O O O Th Ba O O O Th Ba O O O Th Th Th Th O O O O", "tags": "1011100110110100010100100110001000010111100100001000111100111110010101012111221222212211122121112112112221111211222212122112211221112212211122211111111111111111111111", "positions_angstrom": [[7.974, 2.656, 9.942], [5.072, 6.774, 6.66], [5.298, 6.409, 10.322], [7.643, 4.348, 11.743], [1.272, 8.207, 12.228], [7.881, 7.636, 6.323], [1.552, 8.604, 6.665], [8.656, 0.632, 14.728], [3.738, 6.131, 9.963], [4.148, 9.952, 6.498], [7.717, 9.76, 11.451], [3.105, 7.674, 10.298], [2.979, 3.093, 6.567], [4.191, 0.507, 13.01], [3.766, 5.393, 8.39], [9.77, 1.144, 8.754], [4.413, 2.364, 6.798], [7.551, 1.145, 13.643], [8.202, 1.289, 9.158], [2.991, 5.143, 10.994], [1.189, 4.68, 8.149], [5.832, 3.13, 6.49], [9.958, 8.439, 14.41], [2.469, 7.542, 7.53], [9.342, 5.638, 5.602], [1.529, 8.143, 10.603], [4.404, 1.476, 11.788], [9.357, 4.074, 6.048], [6.7, 7.83, 8.514], [0.802, 9.751, 7.529], [0.824, 6.872, 9.957], [0.252, 5.694, 9.01], [4.373, 0.968, 5.95], [9.897, 6.681, 8.009], [2.63, 5.498, 6.067], [7.937, 6.411, 10.199], [3.447, 0.871, 8.952], [6.701, 8.483, 11.148], [1.038, 9.668, 10.054], [5.895, 2.214, 11.601], [9.294, 6.134, 12.478], [7.42, 2.819, 6.77], [1.883, 1.278, 8.768], [3.67, 4.83, 13.557], [0.444, 3.66, 5.96], [4.423, 2.023, 8.387], [1.805, 4.212, 6.692], [0.62, 0.262, 8.768], [9.247, 9.652, 11.765], [3.784, 10.035, 8.09], [9.432, 7.019, 6.469], [6.34, 7.835, 6.937], [6.927, 10.353, 12.825], [9.89, 4.83, 10.104], [6.635, 7.29, 10.03], [4.439, 8.206, 15.955], [8.34, 2.939, 5.362], [7.462, 1.465, 7.704], [6.721, 2.278, 14.456], [3.921, 0.61, 10.464], [2.852, 4.152, 12.317], [8.764, 5.419, 11.158], [6.185, 0.996, 18.218], [3.541, 6.37, 7.115], [8.438, 3.956, 7.446], [7.545, 0.116, 10.038], [2.795, 9.296, 5.792], [7.39, 2.802, 11.428], [5.598, 9.187, 6.372], [0.873, 6.318, 14.327], [0.24, 7.899, 5.926], [0.889, 7.853, 13.838], [7.999, 3.14, 22.62], [3.426, 3.206, 15.863], [2.962, 6.861, 20.504], [1.208, 6.312, 19.662], [7.998, 10.141, 22.62], [4.16, 1.386, 23.117], [2.708, 0.326, 16.228], [1.494, 6.635, 24.212], [8.042, 1.388, 24.577], [0.026, 6.637, 22.818], [0.026, 3.137, 22.82], [0.072, 1.611, 18.873], [2.789, 4.886, 24.588], [1.495, 3.135, 24.212], [6.415, 2.376, 17.403], [4.594, 0.814, 18.502], [9.283, 1.432, 20.919], [8.042, 4.887, 24.575], [6.749, 3.134, 24.207], [6.846, 10.173, 17.473], [9.412, 4.886, 23.104], [2.779, 3.01, 20.516], [10.359, 4.941, 18.943], [8.184, 10.096, 20.485], [0.348, 1.386, 24.633], [1.788, 8.742, 20.35], [4.187, 8.434, 21.023], [5.602, 1.385, 24.638], [0.705, 8.592, 17.35], [1.971, 1.008, 19.329], [1.495, 10.134, 24.213], [0.348, 4.887, 24.634], [2.748, 6.639, 22.631], [5.17, 5.392, 16.909], [5.088, 4.776, 18.82], [4.087, 6.511, 18.948], [3.041, 1.935, 17.318], [0.025, 10.135, 22.821], [3.591, 9.003, 18.366], [3.905, 1.395, 21.035], [5.273, 10.135, 22.825], [6.749, 6.634, 24.206], [2.789, 1.389, 24.589], [5.602, 8.384, 24.638], [7.939, 3.063, 20.466], [9.412, 1.386, 23.105], [3.58, 3.398, 18.729], [2.747, 3.14, 22.629], [8.0, 6.639, 22.619], [7.917, 6.792, 20.423], [6.982, 8.6, 19.906], [2.79, 8.388, 24.586], [4.161, 8.385, 23.115], [3.679, 4.865, 20.939], [2.649, 8.963, 16.529], [5.602, 4.885, 24.637], [8.041, 8.387, 24.574], [9.775, 3.809, 14.764], [3.368, 10.102, 20.078], [0.225, 8.216, 19.289], [0.348, 8.384, 24.634], [5.273, 3.135, 22.825], [9.081, 3.196, 18.726], [6.749, 10.134, 24.207], [9.413, 8.385, 23.104], [7.738, 7.771, 16.311], [8.946, 4.889, 20.83], [9.322, 8.333, 21.004], [5.273, 6.634, 22.823], [4.16, 4.885, 23.116], [2.747, 10.142, 22.63], [9.601, 1.012, 17.19], [6.202, 3.737, 20.139], [2.08, 8.671, 14.558], [6.538, 6.06, 14.014], [6.654, 6.124, 19.091], [5.446, 4.372, 14.967], [0.496, 0.589, 12.662], [9.711, 10.035, 19.145], [0.159, 5.08, 17.049], [1.421, 3.757, 12.951], [9.063, 9.487, 16.366], [4.675, 8.574, 13.301], [3.418, 2.75, 11.761], [1.132, 2.52, 17.303], [7.034, 1.11, 19.672], [1.402, 4.308, 15.205], [5.745, 7.883, 17.698], [8.472, 2.754, 16.25], [8.653, 6.12, 14.61], [0.894, 3.379, 19.934], [7.57, 4.689, 15.993], [8.364, 1.927, 12.431], [9.285, 6.757, 18.938]]}, "structure_after_r2SCAN": {"cell_angstrom": [10.5, 10.5, 30.0], "elements": "O O O O O O Si O Si Si Si O O O O O Si Si Si O O O O O O Si Si Si O O O Si O O O O Si O O O O Si O O O O Si Si O O Si Si O O Si O O O O O Si Si Si Si O O O Si O O O Si O O Hf O O Hf O Hf O O O Hf O Hf O O O O Hf O Hf Hf Hf Hf O O O O O O Hf O O O Hf O Hf O O O O Hf O O Hf Hf O O O Hf O O Hf O Hf O O O Hf Hf O O O Hf Hf O O O O Hf O O O O O O Th Ba O O O Th Ba O O O Th Th Th Th O O O O", "tags": "1011100110110100010100100110001000010111100100001000111100111110010101012111221222212211122121112112112221111211222212122112211221112212211122211111111111111111111111", "positions_angstrom": [[8.015, 2.679, 9.909], [5.072, 6.774, 6.66], [5.266, 6.432, 10.366], [7.755, 4.247, 11.854], [1.57, 8.278, 12.182], [7.881, 7.636, 6.323], [1.552, 8.604, 6.665], [8.947, 0.59, 14.572], [3.731, 6.158, 9.915], [4.148, 9.952, 6.498], [7.895, 9.653, 11.373], [3.13, 7.698, 10.144], [2.979, 3.093, 6.567], [4.226, 0.535, 12.992], [3.766, 5.393, 8.39], [9.77, 1.144, 8.754], [4.413, 2.364, 6.798], [7.762, 1.016, 13.548], [8.202, 1.289, 9.158], [2.916, 5.169, 10.878], [1.189, 4.68, 8.149], [5.832, 3.13, 6.49], [10.536, 8.73, 14.344], [2.469, 7.542, 7.53], [9.342, 5.638, 5.602], [1.585, 8.162, 10.544], [4.542, 1.492, 11.79], [9.357, 4.074, 6.048], [6.7, 7.83, 8.514], [0.802, 9.751, 7.529], [0.809, 6.886, 9.966], [0.252, 5.694, 9.01], [4.373, 0.968, 5.95], [9.897, 6.681, 8.009], [2.63, 5.498, 6.067], [7.78, 6.077, 9.992], [3.447, 0.871, 8.952], [6.922, 8.346, 11.093], [1.087, 9.672, 10.015], [6.126, 1.977, 11.587], [9.224, 6.317, 12.214], [7.42, 2.819, 6.77], [1.883, 1.278, 8.768], [3.697, 5.109, 13.414], [0.444, 3.66, 5.96], [4.423, 2.023, 8.387], [1.805, 4.212, 6.692], [0.62, 0.262, 8.768], [9.422, 9.545, 11.656], [3.784, 10.035, 8.09], [9.432, 7.019, 6.469], [6.34, 7.835, 6.937], [7.123, 10.219, 12.77], [9.92, 4.78, 10.08], [6.651, 7.188, 9.984], [5.002, 8.566, 15.786], [8.34, 2.939, 5.362], [7.462, 1.465, 7.704], [6.928, 2.138, 14.356], [3.89, 0.701, 10.484], [3.01, 4.218, 12.207], [8.736, 5.351, 11.06], [6.654, 1.259, 18.095], [3.541, 6.37, 7.115], [8.438, 3.956, 7.446], [7.614, 0.072, 10.02], [2.795, 9.296, 5.792], [7.543, 2.704, 11.436], [5.598, 9.187, 6.372], [0.81, 6.288, 14.008], [0.24, 7.899, 5.926], [1.256, 7.814, 13.758], [8.636, 3.323, 22.27], [3.969, 3.237, 15.51], [3.633, 7.025, 20.102], [1.84, 6.501, 19.328], [8.635, 10.324, 22.271], [4.797, 1.569, 22.767], [2.982, 0.392, 16.035], [2.132, 6.818, 23.862], [8.679, 1.571, 24.228], [0.664, 6.82, 22.469], [0.663, 3.32, 22.471], [0.65, 1.807, 18.537], [3.426, 5.069, 24.239], [2.132, 3.318, 23.863], [6.705, 2.78, 17.46], [5.114, 0.756, 18.194], [9.881, 1.599, 20.56], [8.679, 5.071, 24.226], [7.386, 3.318, 23.857], [7.548, 10.697, 17.218], [10.049, 5.07, 22.755], [3.368, 3.22, 20.19], [10.967, 5.137, 18.662], [8.745, 10.279, 20.139], [0.986, 1.569, 24.283], [2.315, 8.889, 20.28], [4.848, 8.602, 20.675], [6.24, 1.568, 24.288], [1.206, 8.711, 17.159], [2.494, 1.133, 19.05], [2.132, 10.318, 23.863], [0.985, 5.07, 24.285], [3.386, 6.822, 22.281], [5.668, 5.47, 16.455], [5.812, 4.751, 18.323], [4.786, 6.503, 18.599], [3.598, 2.02, 16.992], [0.662, 10.318, 22.472], [3.886, 8.914, 18.246], [4.489, 1.577, 20.696], [5.91, 10.319, 22.476], [7.386, 6.818, 23.856], [3.427, 1.572, 24.24], [6.239, 8.568, 24.288], [8.546, 3.268, 20.163], [10.049, 1.569, 22.755], [4.2, 3.486, 18.409], [3.384, 3.323, 22.28], [8.637, 6.823, 22.27], [8.481, 6.931, 20.043], [7.588, 8.757, 19.484], [3.427, 8.571, 24.237], [4.798, 8.568, 22.766], [4.226, 5.04, 20.644], [3.115, 9.033, 16.352], [6.239, 5.069, 24.288], [8.678, 8.57, 24.225], [10.249, 3.561, 14.752], [3.838, 10.254, 19.884], [0.841, 8.378, 19.108], [0.985, 8.568, 24.285], [5.91, 3.319, 22.476], [9.622, 3.384, 18.372], [7.386, 10.318, 23.857], [10.05, 8.569, 22.755], [8.156, 7.963, 16.07], [9.584, 5.082, 20.504], [9.869, 8.521, 20.678], [5.911, 6.818, 22.474], [4.797, 5.068, 22.767], [3.384, 10.325, 22.281], [10.304, 1.227, 16.796], [6.85, 4.065, 19.937], [2.626, 8.142, 14.557], [6.676, 6.395, 13.778], [7.328, 6.243, 18.604], [5.725, 4.495, 14.497], [0.638, 0.621, 12.651], [10.249, 10.21, 18.804], [0.789, 5.399, 16.804], [1.682, 3.565, 12.82], [9.634, 9.636, 16.305], [4.9, 8.477, 13.132], [3.968, 3.006, 11.764], [1.78, 2.77, 17.062], [7.479, 1.335, 19.549], [1.743, 4.342, 15.047], [6.239, 8.018, 17.466], [8.734, 2.708, 16.004], [8.815, 6.392, 14.374], [1.475, 3.566, 19.617], [7.884, 4.626, 15.341], [8.58, 1.813, 12.336], [9.893, 6.952, 18.65]]}, "run_times": ["melt and quench of 2 cells with the learned potential PET-MAD, 64 runs (166 atoms): 2,287 to 4,981 s each on 4 vCPUs (AMD EPYC, Intel Xeon).", "r²SCAN relaxation, 128 runs (166 atoms): 161 to 1,592 s each on 16 vCPUs (AMD EPYC, Intel Xeon).", "HSE06 single point, 4 runs (166 atoms): 442 to 631 s each on 16 vCPUs (AMD EPYC)."]}